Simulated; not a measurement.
{"material": "A free film of monoclinic (P2₁/c) HfO2 with (110) faces, 8 layers of cations thick, at +1.5% biaxial strain, bare", "series": ["A free film of monoclinic (P2₁/c) HfO2 with (110) faces, 8 layers of cations thick, bare. What changes is the strain.", "A free film of HfO2 with faces that come from the fluorite cube's {110}, 8 layers of cations thick, at +1.5% biaxial strain, bare. What changes is the phase and its face.", "A free film of a compound in the phase monoclinic (P2₁/c) with (110) faces, 8 layers of cations thick, at +1.5% biaxial strain, bare. What changes is the compound."], "method": "Plane-wave PAW DFT in VASP 6.6.1, with static nuclei and a 600 eV cutoff, on a neutral periodic film of Hf16O32 with 14 Å of vacuum and a dipole correction. It was cut from the crystal's r²SCAN+rVV10 structure (indexed on a cell of 5.087, 5.183 and 5.249 Å at 90.0°, 99.3° and 90.0°), with a face of 5.328 × 7.371 Å at 96.5°. Energies are on a 2×1 k-mesh that is shifted off Γ. Levels are on a 2×2 one with Γ, which can miss a band's edge, and so are HSE06's energies, as differences from r²SCAN+rVV10's. One-shot HSE06 is HSE06's energy and levels on r²SCAN+rVV10's orbitals, without self-consistency. There is no vibrational energy, substrate or electrode. The learned potential PET-MAD, with an electrostatic term of ours, relaxed 442 arrangements of a face on 2 cuts of the crystal, with the inside held, and then 21 whole films. It also relaxed 1 start made from the forms that like films take at another thickness or strain, in a smaller cell or in a like compound. With steps from PET-MAD, r²SCAN+rVV10 relaxed 1 structure. No larger cell was searched, and no other phase unless this film or a like one fell into it. Every atom was free, with no symmetry. The other functionals' values are single points on that structure and on its crystal's. By our own marks, a film keeps its phase if at most a twentieth of its middle layers' bonds break, as few are new, and as vectors they lie within 0.42 Å of the crystal's on average. A bond that moves by over 1.2 Å counts as broken.", "known_errors": ["r²SCAN+rVV10's bare surface energies, as means over Wulff shapes, against 17 measured on oxides, nearly all by calorimetry on powders: 28% off on average (our mark is 25%), and 7 are too large in size; the changes between them are 79% off (mark 50%), and 37 of 49 go the right way. This missed our marks. The measurements disagree too: monoclinic ZrO2 has 3.45 J/m² by its heat of solution (Radha et al., 2009), and 1.93 by that of adsorbing water (Drazin and Castro, 2015).", "r²SCAN+rVV10's shifts of the outer atoms, against 18 from diffraction on TiO2, Al2O3, MgO and ZnO: 64% off on average (our mark is 40%), and 12 are too large in size; 16 of 18 have the right sign. This missed our marks.", "The crystals' ionisation energies in HSE06, one-shot or self-consistent, against 9 from photoemission on oxides and GaN: 7% off on average (our mark is 10%), and 3 are too large in size; the changes between them are 71% off (mark 50%), and 24 of 27 go the right way. This missed our marks.", "A search with twice the effort, from another seed, found a lower form, by over 0.02 J/m², in 0 of 40 bare films that keep their phase. The largest gain was 0.00 J/m², or 0% of their mean surface energy.", "The records give the forms so found, but a film with no such start may have missed as much.", "In PBEsol, Quantum ESPRESSO's energies for each area differ from VASP's by 1.1% on average, in 82 of our bare films.", "On average over the 348 of our bare HfO2 films that had both, one-shot HSE06 differs from self-consistent HSE06 by 0.3% in the energy for each area, +0.05 eV (+0.6%) in the ionisation energy and +0.13 eV (+2.5%) in the gap.", "Another code, our DFT code, with its own PAW files, puts the polar, antipolar and tetragonal crystals' r²SCAN+rVV10 energies over the monoclinic's within 2.1 meV per cation of VASP's, and within 3.5%."], "thickness_at_the_crystal's_density_nm": 1.43, "r²SCAN+rVV10_phase": "Of the 78 bonds that its middle has as cut, it has broken 0, and it has made 0 new. As vectors they lie 0.09 Å from the crystal's. The coordination there is 6.7. So it keeps its phase.", "energies": {"about": "The film's energy over that of its crystal under the same strain, for the area of its two faces, so it's their mean.", "surface_energy_J_per_m2": {"r²SCAN+rVV10": 1.839, "r²SCAN": 1.611, "PBEsol": 1.481, "LDA": 1.668, "one-shot HSE06": 1.471, "HSE06": 1.465, "spread_as_percent_of_the_main_value": 20}, "the_compound's_usual_phase": "monoclinic (P2₁/c)", "the_film's_energy_over_that_phase's_crystal_meV_per_cation": {"r²SCAN+rVV10": 577.4, "r²SCAN": 500.2, "PBEsol": 466.1, "LDA": 541.9, "one-shot HSE06": 459.3, "HSE06": 457.5}, "its_own_crystal's_part_of_that_meV_per_cation": {"r²SCAN+rVV10": 17.5, "r²SCAN": 9.9, "PBEsol": 15.1, "LDA": 34.0, "one-shot HSE06": 11.6, "HSE06": 11.4}}, "r²SCAN+rVV10_stress": {"about": "The film's stress beyond its crystal's, as the mean of its two faces. It's positive where a face would shrink, and x is along the cell's first axis.", "surface_stress_N_per_m": {"xx": -1.49, "yy": 1.56, "xy": 0.15}, "the_crystal's_own_GPa": {"xx": 4.22, "yy": 6.5, "xy": -0.01}}, "levels_eV": {"the_top's_vacuum_over_the_bottom's": {"r²SCAN+rVV10": 0.0, "r²SCAN": 0.0, "PBEsol": 0.0, "LDA": 0.0, "HSE06": 0.0}, "about_the_edges": "Against the vacuum beside each face. The film's own edges are its last filled and first empty levels, wherever in the film they lie. The crystal's edges are those of the bulk, placed by the mean potential at the middle layers' cations, so they leave out surface states and confinement.", "the_film's_own_edges": {"r²SCAN+rVV10": {"top": {"ionisation_energy": 6.15, "electron_affinity": 1.84}, "bottom": {"ionisation_energy": 6.15, "electron_affinity": 1.84}, "gap": 4.31}, "one-shot HSE06": {"top": {"ionisation_energy": 6.89, "electron_affinity": 1.57}, "bottom": {"ionisation_energy": 6.89, "electron_affinity": 1.57}, "gap": 5.32}, "HSE06": {"top": {"ionisation_energy": 6.82, "electron_affinity": 1.63}, "bottom": {"ionisation_energy": 6.82, "electron_affinity": 1.63}, "gap": 5.19}}, "the_crystal's_edges": {"r²SCAN+rVV10": {"top": {"ionisation_energy": 6.14, "electron_affinity": 1.63}, "bottom": {"ionisation_energy": 6.14, "electron_affinity": 1.63}, "gap": 4.51}, "one-shot HSE06": {"top": {"ionisation_energy": 6.87, "electron_affinity": 1.16}, "bottom": {"ionisation_energy": 6.87, "electron_affinity": 1.16}, "gap": 5.71}, "HSE06": {"top": {"ionisation_energy": 6.8, "electron_affinity": 1.19}, "bottom": {"ionisation_energy": 6.8, "electron_affinity": 1.19}, "gap": 5.61}}}, "r²SCAN+rVV10_structure": {"about": "Coordinations are Hoppe's effective ones, with their weighted bond lengths. An anion's charge is Bader's, with its hydrogens'. A face's anions are those down to 1.2 Å under its outer layer of cations.", "space_group_within_0.05_A": "P-1", "its_cut_leaves_two_like_faces": true, "the_crystal": {"coordination": 6.7, "bond_A": 2.133, "bader_charge_e": 2.66, "anions": ["4 O on 3 cations at 2.08 Å, -1.30 e", "4 O on 4 cations at 2.20 Å, -1.36 e"]}, "layers_of_cations_from_the_top": {"coordination": [5.3, 6.4, 6.6, 6.7, 6.7, 6.6, 6.4, 5.3], "bond_A": [2.072, 2.129, 2.124, 2.132, 2.132, 2.124, 2.129, 2.072], "bader_charge_e": [2.58, 2.64, 2.65, 2.65, 2.65, 2.65, 2.64, 2.58]}, "spacings_between_them_A": [1.214, 2.26, 1.39, 2.165, 1.39, 2.26, 1.214], "their_changes_from_the_crystal's_percent": [-17.6, 7.6, -5.6, 3.1, -5.6, 7.6, -17.6], "each_face's_anions_and_any_foreign_ones_inside": {"top": ["1 O on 2 cations at 1.98 Å, -1.25 e", "4 O on 3 cations at 2.11 Å, -1.31 e"], "bottom": ["1 O on 2 cations at 1.98 Å, -1.25 e", "4 O on 3 cations at 2.11 Å, -1.31 e"]}, "cell_A": [[5.328, 0.0, 0.0], [-0.835, 7.324, 0.0], [0.0, 0.0, 26.8]], "fractional_positions": {"O": "0.3325 0.5467 0.7385; 0.8652 0.5590 0.7358; 0.4574 0.9526 0.7337; 0.9845 0.0418 0.7253; 0.7274 0.2832 0.6838; 0.2454 0.3440 0.6641; 0.8623 0.7721 0.6616; 0.3586 0.7572 0.6569; 0.4475 0.0627 0.6088; 0.9530 0.0729 0.6050; 0.5751 0.4741 0.6022; 0.0892 0.5494 0.5818; 0.8078 0.7923 0.5521; 0.3243 0.8737 0.5315; 0.9531 0.2726 0.5271; 0.4579 0.2777 0.5251; 0.5308 0.5791 0.4749; 0.0357 0.5843 0.4729; 0.6647 0.9830 0.4685; 0.1812 0.0645 0.4480; 0.8996 0.3073 0.4182; 0.4137 0.3828 0.3978; 0.0360 0.7839 0.3950; 0.5415 0.7941 0.3912; 0.6303 0.0996 0.3432; 0.1266 0.0847 0.3384; 0.7438 0.5125 0.3360; 0.2619 0.5736 0.3161; 0.0041 0.8148 0.2747; 0.5312 0.9044 0.2663; 0.1236 0.2977 0.2642; 0.6563 0.3100 0.2615", "Hf": "0.0473 0.3271 0.7241; 0.1427 0.7844 0.7196; 0.5838 0.5340 0.6793; 0.6639 0.0032 0.6738; 0.1356 0.8300 0.5959; 0.2286 0.3006 0.5886; 0.6767 0.0420 0.5437; 0.7624 0.5151 0.5371; 0.2264 0.3418 0.4630; 0.3122 0.8148 0.4563; 0.7603 0.5562 0.4114; 0.8534 0.0268 0.4041; 0.3250 0.8536 0.3262; 0.4051 0.3228 0.3207; 0.8461 0.0723 0.2804; 0.9416 0.5296 0.2759"}}, "run_times": ["a crystal's r²SCAN+rVV10 relaxation in VASP, with steps from PET-MAD, 2 runs (12 atoms): 473 to 642 s each on 16 vCPUs (AMD EPYC, Intel Xeon).", "a search of the faces with the learned potential PET-MAD, 3 runs (48 atoms): 170 to 216 s each on 16 vCPUs (AMD EPYC, Intel Xeon).", "a film's r²SCAN+rVV10 relaxation in VASP, with steps from PET-MAD (48 atoms): 454 s on 16 vCPUs (Intel Xeon).", "relaxations with the learned potential PET-MAD, 2 runs (48 atoms): 21 to 23 s each on 8 vCPUs (AMD EPYC).", "a film's single points in VASP, in r²SCAN+rVV10, r²SCAN, PBEsol and the LDA, with Bader's charges by critic2 (48 atoms): 810 s on 16 vCPUs (AMD EPYC).", "a film's one-shot HSE06 single point in VASP, after one in r²SCAN+rVV10 (48 atoms): 530 s on 16 vCPUs (AMD EPYC).", "a film's HSE06 single point in VASP, after one in r²SCAN+rVV10 (48 atoms): 5,623 s on 32 vCPUs (AMD EPYC).", "a crystal's single points in VASP, in r²SCAN+rVV10, r²SCAN, PBEsol and the LDA, with Bader's charges by critic2, 2 runs (12 atoms): 161 to 234 s each on 8 vCPUs (AMD EPYC, Intel Xeon).", "a crystal's one-shot HSE06 single point in VASP, after one in r²SCAN+rVV10, 3 runs (12 atoms): 135 to 228 s each on 8 vCPUs (AMD EPYC, Intel Xeon).", "a crystal's HSE06 single point in VASP, after one in r²SCAN+rVV10, 3 runs (12 atoms): 583 to 1,142 s each on 32 vCPUs (AMD EPYC).", "a crystal's single points in VASP, in r²SCAN+rVV10, r²SCAN, PBEsol and the LDA, with Bader's charges by critic2 (12 atoms): 176 s on 16 vCPUs (AMD EPYC)."]}